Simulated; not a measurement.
{"formula": "Tl2InI5", "space_group": "Cm", "property": "relaxed structure and formation energy", "method": {"name": "r²SCAN+rVV10", "program": "our DFT code"}, "notes": ["The values with spin–orbit coupling rest on a further run, with no atom moved. All the others leave it out. In our tests on six compounds, our DFT code and VASP differed by 0.01 eV per atom on average in the coupling's effect on the formation energy.", "The hull is built from a list of measured and predicted phases of these elements, in the same method. Most of those were relaxed by a learned potential and then loosely by DFT, which in a few left the potential's cell as it was.", "Without spin–orbit coupling, which lowers free atoms of Tl, Pb, Bi and Po, the cohesive energy is too high.", "A label such as Tl1 counts that element's sites, in the structure's order.", "The formation energy is relative to hcp Tl, fcc In and solid I₂.", "Our list of phases has no other structure of this formula, so none was compared.", "Without spin–orbit coupling, the gap in r²SCAN+rVV10 of a halide of Tl or Pb is typically about 10% too narrow.", "With spin–orbit coupling a gap in r²SCAN+rVV10 is usually too narrow, so it needn't be nearer the real one than the gap without."], "caution": "Some of these results are doubtful; see the notes after them.", "structure": {"cell": {"a": 14.113, "b": 8.207, "c": 8.093, "beta": 129.04}, "sites": [["Tl", "2a", 0, 0, 0], ["Tl", "2a", 0.4499, 0, 0.4606], ["In", "2a", 0.2272, 0, 0.758], ["I", "2a", 0.4654, 0, 0.916], ["I", "4b", 0.1341, 0.2419, 0.4323], ["I", "4b", 0.2245, 0.2415, 1.0105]], "relaxed_in": "r²SCAN+rVV10", "before_relaxation": {"source": "a calculated one from the Alexandria database", "space_group": "Cm", "cell": {"a": 15.123, "b": 8.308, "c": 8.44, "beta": 123.88}, "sites": [["Tl", "2a", 0, 0, 0], ["Tl", "2a", 0.4946, 0, 0.5474], ["In", "2a", 0.1936, 0, 0.6945], ["I", "2a", 0.414, 0, 0.8837], ["I", "4b", 0.1221, 0.2415, 0.3991], ["I", "4b", 0.1603, 0.239, 0.9113]]}}, "values": {"formation_energy_eV_per_atom": -0.589, "energy_above_hull_meV_per_atom": 92, "cohesive_energy_eV_per_atom": 2.42, "band_gap_eV": 1.96, "gap_is_direct": false, "least_direct_gap_eV": 1.97, "density_g_per_cm3": 5.28, "volume_Å3_per_atom": 45.51, "magnetic_order": "none", "formation_energy_with_spin_orbit_eV_per_atom": -0.539, "band_gap_with_spin_orbit_eV": 1.78, "least_direct_gap_with_spin_orbit_eV": 1.88, "dimensions_of_bonding": 3, "is_polar": true, "nearest_neighbours_Å": {"In–I": 2.74, "Tl–I": 3.38}, "neighbours": {"Tl1": "4 I (2 at 3.38 and 2 at 3.69 Å) [TlI₄, all to one side, with angles of 65, 72, 75 and 112°; 2 more I at 4.14 Å]", "Tl2": "5 I (2 at 3.47, 1 at 3.55 and 2 at 3.57 Å) [distorted TlI₅ square pyramid; 2 more I at 4.19 Å]", "In": "5 I (1 at 2.74, 2 at 2.86 and 2 at 2.87 Å) [InI₅ square pyramid]", "I1": "1 In at 2.74 Å and 1 Tl at 3.55 Å (In–I–Tl 105°)", "I2": "1 In at 2.87 Å and 2 Tl at 3.38 and 3.47 Å", "I3": "1 In at 2.86 Å and 2 Tl at 3.57 and 3.69 Å"}, "lowest_mixture_of_other_formulas": [{"formula": "TlInI4", "space_group": "P2_1/c", "share_of_atoms": 0.75, "formation_energy_eV_per_atom": -0.666, "structure_is_by_analogy": true}, {"formula": "TlI", "space_group": "Cmcm", "share_of_atoms": 0.25, "formation_energy_eV_per_atom": -0.724, "structure_is_from": "the Materials Project"}], "energy_above_that_mixture_meV_per_atom": 92}, "notes_on_the_results": {"notes": ["DFT reaches this structure both by itself and after a learned potential has taken the relaxation's first steps. No distortion of lower symmetry was looked for, except any that an order of spins or orbitals brings, so the crystal may be unstable against one.", "The crystal's relaxation moved far from the starting structure.", "Through its 4 I, Tl1 shares edges with 1 Tl and 2 In, and corners with 2 Tl (Tl–I–Tl 118°). Through its 5 I, Tl2 shares edges with 1 Tl and 1 In, and corners with 2 Tl (Tl–I–Tl 118°) and 3 In. Through its 5 I, In shares edges with 3 Tl, and corners with 3 Tl.", "No moments survive from a start with parallel spins.", "The band gap is indirect, from a point near k = (0.15, 0.32, −0.17) to Γ. At their nearest, the two edges' k-points lie 0.28 Å⁻¹ apart. The least direct gap lies at Γ. Here k is in the reciprocal axes of the conventional cell."], "on_the_method": {"known_error": "On compounds with a large volume per atom in our tests, it missed measured formation enthalpies by 0.06 eV per atom and volumes by 1.7% on average. Its competing phases and elements may have used any of our builds. Put on one zero, their energies agreed within 0.13 meV per atom in nine of ten, but about one magnetic run in fifty ended in another state."}}, "run_times": {"relaxation_and_ground_state": ["The learned potential PET-MAD, first guess at the structure, which DFT may not use (8 atoms): 9 s on 4 vCPUs (Intel Xeon).", "Our DFT code, r²SCAN+rVV10 single point, 3 runs (8 atoms): from 8 s (24 k-points) to 24 s (3×3×3 k-mesh, spin-polarised) on 4 vCPUs, summing to 53 s.", "Our DFT code, r²SCAN+rVV10 relaxation, 3 runs (8 atoms): from 40 s (24 k-points, 6 steps) to 53 s (24 k-points, 9 steps) on 4 vCPUs (Intel Xeon), summing to 2.3 min.", "Our DFT code, r²SCAN+rVV10 relaxation (8 atoms, 120 k-points, 2 steps): 21 s on 16 vCPUs (Intel Xeon).", "Our DFT code, r²SCAN+rVV10 single point with band energies (8 atoms, 3×3×3 k-mesh, bands at 61 k-points): 14 s on 16 vCPUs (Intel Xeon).", "Our DFT code, r²SCAN+rVV10 single point with band energies, 2 runs (8 atoms, 3×3×3 k-mesh): 12 s (bands at 15 k-points) and 29 s (bands at 20 k-points) on 4 vCPUs.", "Our DFT code, r²SCAN+rVV10+SOC single point with band energies, 2 runs (8 atoms, 24 k-points): 30 s (bands at 11 k-points) and 42 s (with a search for the band edges over many further k-points) on 16 vCPUs (Intel Xeon).", "Together these used 44 vCPU-minutes."]}}